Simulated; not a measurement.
{"formula": "Ti3Co2Ni", "space_group": "P4/mmm", "property": "orbital make-up of the electronic states", "method": {"name": "r²SCAN, with Löwdin's projections of the states", "program": "our DFT code", "known_error": "In our tests on 61 crystals, our DFT code and VASP agreed within 0.05 eV on a centre and 1 point on a share nine times in ten, but another choice of orbitals often changes a share by 10 to 60% of itself, and typically moves a centre by 0.1 eV, or by 0.3 for an early metal's d and 0.7 for a metal's p."}, "notes": ["Our DFT code projects the states on free atoms' orbitals, made orthogonal by Löwdin's method, and our own script averages over energy, so counts and shares are approximate.", "A shell's centre is the mean energy of the middle 80% of its filled states, over all its element's atoms, and its marks are the means around their 10% and 90% points. Its count includes its share of the bonds, so a formally empty shell has one too.", "Energies are from the Fermi level, and states are counted down to −12 eV, or −17 for Ti 3d. A shell may have gaps between its marks, so its centre is a mean and needn't be a level. Weight in a distant band can pull a mark far out, and the centre too.", "Densities of states are of both spins, and are converged to about 5%, except beside narrow peaks and in dips. Those at the Fermi level are averaged over about 0.1 eV, so beside a steep edge they take in its tail.", "The rest of the states lies in shells that aren't named, such as most elements' outer s, or in no orbital, as between the atoms. Most metals' empty p shells aren't projected on, so their neighbours' counts and shares take in part of that weight.", "The remaining notes are on the crystal's structure and ground state.", "r²SCAN puts the magnetic metals Cr, Fe and Co too low in energy beside many of their compounds, so one that has been made can seem unstable, most of all where that element is among its competing phases.", "r²SCAN can give a metal moments that are too large, or that the real one lacks, and can choose the wrong order."], "values": {"filled_shells": {"Ti 3d": {"electrons_per_atom": 2.9, "centre_eV": -2.37, "lower_mark_eV": -4.3, "upper_mark_eV": -0.4}, "Co 3d": {"electrons_per_atom": 7.8, "centre_eV": -2.72, "lower_mark_eV": -4.1, "upper_mark_eV": -1.5}, "Ni 3d": {"electrons_per_atom": 8.8, "centre_eV": -2.62, "lower_mark_eV": -3.7, "upper_mark_eV": -1.3}}, "states_at_the_fermi_level_per_eV_per_atom": 0.93, "mean_states_per_eV_per_atom_in_ranges_from_the_fermi_level": {"−1.5 to 0 eV": 0.63, "−0.3 to 0 eV": 0.7, "0 to 0.3 eV": 1.13, "0 to 1.5 eV": 1.4}, "shares_at_the_fermi_level_percent": {"Ti 3d": 63, "Ni 3d": 15, "Co 3d": 10, "the rest": 13}, "states_at_the_fermi_level_per_eV_per_atom_of_its_element": {"Ti 3d": 1.16, "Co 3d": 0.27, "Ni 3d": 0.83}}, "structure": {"cell": {"a": 2.994, "c": 8.933}, "sites": [["Ti", "1a", 0, 0, 0], ["Ti", "2g", 0, 0, 0.3326], ["Co", "2h", 0.5, 0.5, 0.1686], ["Ni", "1d", 0.5, 0.5, 0.5]], "relaxed_in": "r²SCAN", "starting_structure": "a calculated one from the Alexandria database"}, "ground_state": {"method": "r²SCAN", "program": "our DFT code", "energy_above_hull_meV_per_atom": 31, "magnetic_order": "antiferromagnetic"}, "notes_on_the_results": {"notes": ["Within 1.5 eV of the Fermi level the density of states, per eV and atom and averaged over about 0.1 eV, is highest (2.34) at +1.15 eV. Within 1.5 eV of the Fermi level it is lowest (0.40) at −1.10 eV."]}, "run_times": {"this_property": ["Our DFT code, r²SCAN single point with density of states (12 atoms, 432 k-points, 1,936-point k-mesh for the density of states, spin-polarised): 60 s on 16 vCPUs (AMD EPYC)."]}}